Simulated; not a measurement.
{"series": "Ions by the loss of Cl from GeCl2X, in the gas", "what_changes": "the ligand X", "about": "These values are gathered from the members' own records, and the series may have further members that aren't given here. A pair of members is compared in the methods that have both. The methods disagree on it if two put it in opposite orders, each by more than any stated margin, and it's otherwise too close to tell if one is within that margin. Signs are counted likewise. A percentage is null where the mean size is within the margin. Agreement between methods doesn't show that they're right.", "quantities": [{"quantity": "the threshold at 0 K of dissociative attachment, with the electron on what is lost, in eV", "methods_and_checks": ["A threshold is the least energy that an electron has to bring for the parts at rest, with no barrier or resonance calculated, and a negative one means that the step gives out energy. Single points in PySCF, in a triple-zeta basis with diffuse functions (quadruple zeta for CCSD(T)), on ωB97X-D3(BJ) structures, with a shared spin–orbit shift and, unless the value is vertical, zero-point energy. A member may never have been made. Each ion has the lowest form that any start reached. Other isomers weren't searched for, and may lie lower. Thresholds of attachment aren't checked against measurements."], "members": [{"member": "e⁻ + GeHCl2 → GeHCl + Cl⁻ (X = H)", "ωB97M-V": -1.05, "PBE0-D3(BJ)": -0.83, "r²SCAN-D4": -0.77, "B2GP-PLYP-D3(BJ)": -0.94, "CCSD(T)": -1.0}, {"member": "e⁻ + GeMeCl2 → GeMeCl + Cl⁻ (X = Me)", "ωB97M-V": -1.02, "PBE0-D3(BJ)": -0.8, "r²SCAN-D4": -0.74, "B2GP-PLYP-D3(BJ)": -0.9, "CCSD(T)": -0.97}, {"member": "e⁻ + GeEtCl2 → GeEtCl + Cl⁻ (X = Et)", "ωB97M-V": -0.94, "PBE0-D3(BJ)": -0.72, "r²SCAN-D4": -0.66, "B2GP-PLYP-D3(BJ)": -0.83, "CCSD(T)": -0.89}, {"member": "e⁻ + GeFCl2 → GeFCl + Cl⁻ (X = F)", "ωB97M-V": -1.84, "PBE0-D3(BJ)": -1.61, "r²SCAN-D4": -1.56, "B2GP-PLYP-D3(BJ)": -1.73, "CCSD(T)": -1.78}, {"member": "e⁻ + GeCl3 → GeCl2 + Cl⁻ (X = Cl)", "ωB97M-V": -1.7, "PBE0-D3(BJ)": -1.49, "r²SCAN-D4": -1.45, "B2GP-PLYP-D3(BJ)": -1.6, "CCSD(T)": -1.64}, {"member": "e⁻ + GeCl2Br → GeClBr + Cl⁻ (X = Br)", "ωB97M-V": -1.64, "PBE0-D3(BJ)": -1.44, "r²SCAN-D4": -1.4, "B2GP-PLYP-D3(BJ)": -1.54, "CCSD(T)": -1.59}, {"member": "e⁻ + GeCl2I → GeClI + Cl⁻ (X = I)", "ωB97M-V": -1.52, "PBE0-D3(BJ)": -1.34, "r²SCAN-D4": -1.3, "B2GP-PLYP-D3(BJ)": -1.44, "CCSD(T)": -1.48}, {"member": "e⁻ + GeCl2(NH2) → GeCl(NH2) + Cl⁻ (X = NH2, amido)", "ωB97M-V": -1.7, "PBE0-D3(BJ)": -1.47, "r²SCAN-D4": -1.43, "B2GP-PLYP-D3(BJ)": -1.61, "CCSD(T)": -1.66}, {"member": "e⁻ + GeCl2(NMe2) → GeCl(NMe2) + Cl⁻ (X = NMe2, dimethylamido)", "ωB97M-V": -1.64, "PBE0-D3(BJ)": -1.42, "r²SCAN-D4": -1.37, "B2GP-PLYP-D3(BJ)": -1.57, "CCSD(T)": -1.63}, {"member": "e⁻ + GeCl2(NEtMe) → GeCl(NEtMe) + Cl⁻ (X = NEtMe, ethylmethylamido)", "ωB97M-V": -1.64, "PBE0-D3(BJ)": -1.41, "r²SCAN-D4": -1.36, "B2GP-PLYP-D3(BJ)": -1.56, "CCSD(T)": -1.63}, {"member": "e⁻ + GeCl2(NEt2) → GeCl(NEt2) + Cl⁻ (X = NEt2, diethylamido)", "ωB97M-V": -1.63, "PBE0-D3(BJ)": -1.41, "r²SCAN-D4": -1.36, "B2GP-PLYP-D3(BJ)": -1.56}, {"member": "e⁻ + GeCl2(OH) → GeCl(OH) + Cl⁻ (X = OH, hydroxo)", "ωB97M-V": -1.82, "PBE0-D3(BJ)": -1.59, "r²SCAN-D4": -1.54, "B2GP-PLYP-D3(BJ)": -1.72, "CCSD(T)": -1.76}, {"member": "e⁻ + GeCl2(OMe) → GeCl(OMe) + Cl⁻ (X = OMe, methoxo)", "ωB97M-V": -1.8, "PBE0-D3(BJ)": -1.58, "r²SCAN-D4": -1.52, "B2GP-PLYP-D3(BJ)": -1.71, "CCSD(T)": -1.74}, {"member": "e⁻ + GeCl2(OEt) → GeCl(OEt) + Cl⁻ (X = OEt, ethoxo)", "ωB97M-V": -1.79, "PBE0-D3(BJ)": -1.57, "r²SCAN-D4": -1.51, "B2GP-PLYP-D3(BJ)": -1.7, "CCSD(T)": -1.75}, {"member": "e⁻ + GeCl2(OiPr) → GeCl(OiPr) + Cl⁻ (X = OiPr, isopropoxo)", "ωB97M-V": -1.78, "PBE0-D3(BJ)": -1.56, "r²SCAN-D4": -1.5, "B2GP-PLYP-D3(BJ)": -1.69, "CCSD(T)": -1.73}, {"member": "e⁻ + GeCl2(OtBu) → GeCl(OtBu) + Cl⁻ (X = OtBu, tert-butoxo)", "ωB97M-V": -1.74, "PBE0-D3(BJ)": -1.52, "r²SCAN-D4": -1.46, "B2GP-PLYP-D3(BJ)": -1.65}], "agreement": {"margin": 0.05, "all methods": {"on_each_member's_sign": {"agree": 16, "disagree": 0}, "on_each_pair's_order": {"agree": 89, "disagree": 0, "too_close_to_tell": 31}}, "PBE0-D3(BJ) against ωB97M-V": {"on_each_member's_sign": {"agree": 16, "disagree": 0}, "on_each_pair's_order": {"agree": 95, "disagree": 0, "too_close_to_tell": 25}, "mean_difference": 0.218, "mean_absolute_difference_as_percent_of_the_mean_size": 13.8, "mean_absolute_difference_in_changes_between_members_as_percent_of_their_mean_size": 4.0}, "r²SCAN-D4 against ωB97M-V": {"on_each_member's_sign": {"agree": 16, "disagree": 0}, "on_each_pair's_order": {"agree": 96, "disagree": 0, "too_close_to_tell": 24}, "mean_difference": 0.27, "mean_absolute_difference_as_percent_of_the_mean_size": 17.1, "mean_absolute_difference_in_changes_between_members_as_percent_of_their_mean_size": 5.4}, "B2GP-PLYP-D3(BJ) against ωB97M-V": {"on_each_member's_sign": {"agree": 16, "disagree": 0}, "on_each_pair's_order": {"agree": 92, "disagree": 0, "too_close_to_tell": 28}, "mean_difference": 0.0937, "mean_absolute_difference_as_percent_of_the_mean_size": 5.9, "mean_absolute_difference_in_changes_between_members_as_percent_of_their_mean_size": 5.6}, "CCSD(T) against ωB97M-V": {"on_each_member's_sign": {"agree": 14, "disagree": 0}, "on_each_pair's_order": {"agree": 71, "disagree": 0, "too_close_to_tell": 20}, "mean_difference": 0.045, "mean_absolute_difference_as_percent_of_the_mean_size": 2.9, "mean_absolute_difference_in_changes_between_members_as_percent_of_their_mean_size": 5.2}}}, {"quantity": "the threshold at 0 K of dissociative ionisation, in eV", "methods_and_checks": ["A threshold is the least energy that an electron has to bring for the parts at rest, with no barrier or resonance calculated, and a negative one means that the step gives out energy. Single points in PySCF, in a triple-zeta basis with diffuse functions (quadruple zeta for CCSD(T)), on ωB97X-D3(BJ) structures, with a shared spin–orbit shift and, unless the value is vertical, zero-point energy. A member may never have been made. Each ion has the lowest form that any start reached. Other isomers weren't searched for, and may lie lower. The check that follows covers only the members that are marked as within it. On 16 measured thresholds of dissociative ionisation (of halomethanes, three hydrides and three carbonyls), ωB97M-V is off by a mean of 0.25 eV (2.1%), which passes the limit of 3% that was set beforehand, as do its trends."], "members": [{"member": "e⁻ + GeHCl2 → GeHCl⁺ + Cl + 2 e⁻ (X = H)", "ωB97M-V": 11.9, "PBE0-D3(BJ)": 11.97, "r²SCAN-D4": 12.05, "B2GP-PLYP-D3(BJ)": 11.88, "CCSD(T)": 11.95}, {"member": "e⁻ + GeMeCl2 → GeMeCl⁺ + Cl + 2 e⁻ (X = Me)", "ωB97M-V": 11.35, "PBE0-D3(BJ)": 11.4, "r²SCAN-D4": 11.46, "B2GP-PLYP-D3(BJ)": 11.35, "CCSD(T)": 11.42}, {"member": "e⁻ + GeEtCl2 → GeEtCl⁺ + Cl + 2 e⁻ (X = Et)", "ωB97M-V": 11.11, "PBE0-D3(BJ)": 11.12, "r²SCAN-D4": 11.18, "B2GP-PLYP-D3(BJ)": 11.1, "CCSD(T)": 11.19}, {"member": "e⁻ + GeFCl2 → GeFCl⁺ + Cl + 2 e⁻ (X = F)", "ωB97M-V": 12.47, "PBE0-D3(BJ)": 12.53, "r²SCAN-D4": 12.6, "B2GP-PLYP-D3(BJ)": 12.46, "CCSD(T)": 12.51}, {"member": "e⁻ + GeCl3 → GeCl2⁺ + Cl + 2 e⁻ (X = Cl)", "ωB97M-V": 12.02, "PBE0-D3(BJ)": 12.06, "r²SCAN-D4": 12.12, "B2GP-PLYP-D3(BJ)": 11.99, "CCSD(T)": 12.04}, {"member": "e⁻ + GeCl2Br → GeClBr⁺ + Cl + 2 e⁻ (X = Br)", "ωB97M-V": 11.81, "PBE0-D3(BJ)": 11.85, "r²SCAN-D4": 11.91, "B2GP-PLYP-D3(BJ)": 11.78, "CCSD(T)": 11.83}, {"member": "e⁻ + GeCl2I → GeClI⁺ + Cl + 2 e⁻ (X = I)", "ωB97M-V": 11.5, "PBE0-D3(BJ)": 11.52, "r²SCAN-D4": 11.57, "B2GP-PLYP-D3(BJ)": 11.44, "CCSD(T)": 11.48}, {"member": "e⁻ + GeCl2(NH2) → GeCl(NH2)⁺ + Cl + 2 e⁻ (X = NH2, amido)", "ωB97M-V": 11.4, "PBE0-D3(BJ)": 11.45, "r²SCAN-D4": 11.53, "B2GP-PLYP-D3(BJ)": 11.37, "CCSD(T)": 11.41}, {"member": "e⁻ + GeCl2(NMe2) → GeCl(NMe2)⁺ + Cl + 2 e⁻ (X = NMe2, dimethylamido)", "ωB97M-V": 10.27, "PBE0-D3(BJ)": 10.35, "r²SCAN-D4": 10.42, "B2GP-PLYP-D3(BJ)": 10.35, "CCSD(T)": 10.41}, {"member": "e⁻ + GeCl2(NEtMe) → GeCl(NEtMe)⁺ + Cl + 2 e⁻ (X = NEtMe, ethylmethylamido)", "ωB97M-V": 10.19, "PBE0-D3(BJ)": 10.26, "r²SCAN-D4": 10.33, "B2GP-PLYP-D3(BJ)": 10.27, "CCSD(T)": 10.33}, {"member": "e⁻ + GeCl2(NEt2) → GeCl(NEt2)⁺ + Cl + 2 e⁻ (X = NEt2, diethylamido)", "ωB97M-V": 10.06, "PBE0-D3(BJ)": 10.1, "r²SCAN-D4": 10.17, "B2GP-PLYP-D3(BJ)": 10.15}, {"member": "e⁻ + GeCl2(OH) → GeCl(OH)⁺ + Cl + 2 e⁻ (X = OH, hydroxo)", "ωB97M-V": 11.77, "PBE0-D3(BJ)": 11.81, "r²SCAN-D4": 11.86, "B2GP-PLYP-D3(BJ)": 11.75, "CCSD(T)": 11.81}, {"member": "e⁻ + GeCl2(OMe) → GeCl(OMe)⁺ + Cl + 2 e⁻ (X = OMe, methoxo)", "ωB97M-V": 11.48, "PBE0-D3(BJ)": 11.48, "r²SCAN-D4": 11.5, "B2GP-PLYP-D3(BJ)": 11.43, "CCSD(T)": 11.51}, {"member": "e⁻ + GeCl2(OEt) → GeCl(OEt)⁺ + Cl + 2 e⁻ (X = OEt, ethoxo)", "ωB97M-V": 11.34, "PBE0-D3(BJ)": 11.34, "r²SCAN-D4": 11.36, "B2GP-PLYP-D3(BJ)": 11.29, "CCSD(T)": 11.37}, {"member": "e⁻ + GeCl2(OiPr) → GeCl(OiPr)⁺ + Cl + 2 e⁻ (X = OiPr, isopropoxo)", "ωB97M-V": 11.22, "PBE0-D3(BJ)": 11.19, "r²SCAN-D4": 11.2, "B2GP-PLYP-D3(BJ)": 11.17, "CCSD(T)": 11.26}, {"member": "e⁻ + GeCl2(OtBu) → GeCl(OtBu)⁺ + Cl + 2 e⁻ (X = OtBu, tert-butoxo)", "ωB97M-V": 11.11, "PBE0-D3(BJ)": 11.07, "r²SCAN-D4": 11.07, "B2GP-PLYP-D3(BJ)": 11.04}], "agreement": {"margin": 0.05, "all methods": {"on_each_member's_sign": {"agree": 16, "disagree": 0}, "on_each_pair's_order": {"agree": 110, "disagree": 0, "too_close_to_tell": 10}}, "PBE0-D3(BJ) against ωB97M-V": {"on_each_member's_sign": {"agree": 16, "disagree": 0}, "on_each_pair's_order": {"agree": 114, "disagree": 0, "too_close_to_tell": 6}, "mean_difference": 0.0312, "mean_absolute_difference_as_percent_of_the_mean_size": 0.4, "mean_absolute_difference_in_changes_between_members_as_percent_of_their_mean_size": 5.3}, "r²SCAN-D4 against ωB97M-V": {"on_each_member's_sign": {"agree": 16, "disagree": 0}, "on_each_pair's_order": {"agree": 111, "disagree": 0, "too_close_to_tell": 9}, "mean_difference": 0.0831, "mean_absolute_difference_as_percent_of_the_mean_size": 0.8, "mean_absolute_difference_in_changes_between_members_as_percent_of_their_mean_size": 8.9}, "B2GP-PLYP-D3(BJ) against ωB97M-V": {"on_each_member's_sign": {"agree": 16, "disagree": 0}, "on_each_pair's_order": {"agree": 115, "disagree": 0, "too_close_to_tell": 5}, "mean_difference": -0.0113, "mean_absolute_difference_as_percent_of_the_mean_size": 0.4, "mean_absolute_difference_in_changes_between_members_as_percent_of_their_mean_size": 7.2}, "CCSD(T) against ωB97M-V": {"on_each_member's_sign": {"agree": 14, "disagree": 0}, "on_each_pair's_order": {"agree": 86, "disagree": 0, "too_close_to_tell": 5}, "mean_difference": 0.0493, "mean_absolute_difference_as_percent_of_the_mean_size": 0.5, "mean_absolute_difference_in_changes_between_members_as_percent_of_their_mean_size": 7.2}}}, {"quantity": "the threshold at 0 K of dissociative attachment, with the electron on what remains, in eV", "methods_and_checks": ["A threshold is the least energy that an electron has to bring for the parts at rest, with no barrier or resonance calculated, and a negative one means that the step gives out energy. Single points in PySCF, in a triple-zeta basis with diffuse functions (quadruple zeta for CCSD(T)), on ωB97X-D3(BJ) structures, with a shared spin–orbit shift and, unless the value is vertical, zero-point energy. A member may never have been made. Each ion has the lowest form that any start reached. Other isomers weren't searched for, and may lie lower. Thresholds of attachment aren't checked against measurements."], "members": [{"member": "e⁻ + GeHCl2 → GeHCl⁻ + Cl (X = H)", "ωB97M-V": 1.29, "PBE0-D3(BJ)": 1.35, "r²SCAN-D4": 1.38, "B2GP-PLYP-D3(BJ)": 1.32, "CCSD(T)": 1.24}, {"member": "e⁻ + GeMeCl2 → GeMeCl⁻ + Cl (X = Me)", "ωB97M-V": 1.6, "PBE0-D3(BJ)": 1.68, "r²SCAN-D4": 1.71, "B2GP-PLYP-D3(BJ)": 1.63, "CCSD(T)": 1.55}, {"member": "e⁻ + GeEtCl2 → GeEtCl⁻ + Cl (X = Et)", "ωB97M-V": 1.62, "PBE0-D3(BJ)": 1.7, "r²SCAN-D4": 1.72, "B2GP-PLYP-D3(BJ)": 1.64, "CCSD(T)": 1.56}, {"member": "e⁻ + GeFCl2 → GeFCl⁻ + Cl (X = F)", "ωB97M-V": 0.65, "PBE0-D3(BJ)": 0.73, "r²SCAN-D4": 0.8, "B2GP-PLYP-D3(BJ)": 0.68, "CCSD(T)": 0.65}, {"member": "e⁻ + GeCl3 → GeCl2⁻ + Cl (X = Cl)", "ωB97M-V": 0.47, "PBE0-D3(BJ)": 0.55, "r²SCAN-D4": 0.6, "B2GP-PLYP-D3(BJ)": 0.49, "CCSD(T)": 0.45}, {"member": "e⁻ + GeCl2Br → GeClBr⁻ + Cl (X = Br)", "ωB97M-V": 0.43, "PBE0-D3(BJ)": 0.51, "r²SCAN-D4": 0.56, "B2GP-PLYP-D3(BJ)": 0.45, "CCSD(T)": 0.39}, {"member": "e⁻ + GeCl2I → GeClI⁻ + Cl (X = I)", "ωB97M-V": 0.38, "PBE0-D3(BJ)": 0.47, "r²SCAN-D4": 0.52, "B2GP-PLYP-D3(BJ)": 0.43, "CCSD(T)": 0.36}, {"member": "e⁻ + GeCl2(NH2) → GeCl(NH2)⁻ + Cl (X = NH2, amido)", "ωB97M-V": 1.38, "PBE0-D3(BJ)": 1.48, "r²SCAN-D4": 1.54, "B2GP-PLYP-D3(BJ)": 1.41, "CCSD(T)": 1.35}, {"member": "e⁻ + GeCl2(NMe2) → GeCl(NMe2)⁻ + Cl (X = NMe2, dimethylamido)", "ωB97M-V": 1.4, "PBE0-D3(BJ)": 1.52, "r²SCAN-D4": 1.59, "B2GP-PLYP-D3(BJ)": 1.45, "CCSD(T)": 1.37}, {"member": "e⁻ + GeCl2(NEtMe) → GeCl(NEtMe)⁻ + Cl (X = NEtMe, ethylmethylamido)", "ωB97M-V": 1.41, "PBE0-D3(BJ)": 1.53, "r²SCAN-D4": 1.6, "B2GP-PLYP-D3(BJ)": 1.47, "CCSD(T)": 1.39}, {"member": "e⁻ + GeCl2(NEt2) → GeCl(NEt2)⁻ + Cl (X = NEt2, diethylamido)", "ωB97M-V": 1.41, "PBE0-D3(BJ)": 1.53, "r²SCAN-D4": 1.59, "B2GP-PLYP-D3(BJ)": 1.47}, {"member": "e⁻ + GeCl2(OH) → GeCl(OH)⁻ + Cl (X = OH, hydroxo)", "ωB97M-V": 1.02, "PBE0-D3(BJ)": 1.1, "r²SCAN-D4": 1.17, "B2GP-PLYP-D3(BJ)": 1.05, "CCSD(T)": 1.0}, {"member": "e⁻ + GeCl2(OMe) → GeCl(OMe)⁻ + Cl (X = OMe, methoxo)", "ωB97M-V": 1.02, "PBE0-D3(BJ)": 1.1, "r²SCAN-D4": 1.16, "B2GP-PLYP-D3(BJ)": 1.05, "CCSD(T)": 1.0}, {"member": "e⁻ + GeCl2(OEt) → GeCl(OEt)⁻ + Cl (X = OEt, ethoxo)", "ωB97M-V": 1.02, "PBE0-D3(BJ)": 1.1, "r²SCAN-D4": 1.16, "B2GP-PLYP-D3(BJ)": 1.05, "CCSD(T)": 1.0}, {"member": "e⁻ + GeCl2(OiPr) → GeCl(OiPr)⁻ + Cl (X = OiPr, isopropoxo)", "ωB97M-V": 1.01, "PBE0-D3(BJ)": 1.1, "r²SCAN-D4": 1.17, "B2GP-PLYP-D3(BJ)": 1.05, "CCSD(T)": 0.99}, {"member": "e⁻ + GeCl2(OtBu) → GeCl(OtBu)⁻ + Cl (X = OtBu, tert-butoxo)", "ωB97M-V": 1.05, "PBE0-D3(BJ)": 1.14, "r²SCAN-D4": 1.21, "B2GP-PLYP-D3(BJ)": 1.1}], "agreement": {"margin": 0.05, "all methods": {"on_each_member's_sign": {"agree": 16, "disagree": 0}, "on_each_pair's_order": {"agree": 101, "disagree": 0, "too_close_to_tell": 19}}, "PBE0-D3(BJ) against ωB97M-V": {"on_each_member's_sign": {"agree": 16, "disagree": 0}, "on_each_pair's_order": {"agree": 101, "disagree": 0, "too_close_to_tell": 19}, "mean_difference": 0.0894, "mean_absolute_difference_as_percent_of_the_mean_size": 8.3, "mean_absolute_difference_in_changes_between_members_as_percent_of_their_mean_size": 3.9}, "r²SCAN-D4 against ωB97M-V": {"on_each_member's_sign": {"agree": 16, "disagree": 0}, "on_each_pair's_order": {"agree": 101, "disagree": 0, "too_close_to_tell": 19}, "mean_difference": 0.145, "mean_absolute_difference_as_percent_of_the_mean_size": 13.5, "mean_absolute_difference_in_changes_between_members_as_percent_of_their_mean_size": 7.2}, "B2GP-PLYP-D3(BJ) against ωB97M-V": {"on_each_member's_sign": {"agree": 16, "disagree": 0}, "on_each_pair's_order": {"agree": 101, "disagree": 0, "too_close_to_tell": 19}, "mean_difference": 0.0363, "mean_absolute_difference_as_percent_of_the_mean_size": 3.4, "mean_absolute_difference_in_changes_between_members_as_percent_of_their_mean_size": 3.2}, "CCSD(T) against ωB97M-V": {"on_each_member's_sign": {"agree": 14, "disagree": 0}, "on_each_pair's_order": {"agree": 79, "disagree": 0, "too_close_to_tell": 12}, "mean_difference": -0.0286, "mean_absolute_difference_as_percent_of_the_mean_size": 2.7, "mean_absolute_difference_in_changes_between_members_as_percent_of_their_mean_size": 3.5}}}]}